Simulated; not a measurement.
{"formula": "CuNi3Sn2S8", "space_group": "Imm2", "property": "electric field gradients and quadrupole couplings", "method": {"name": "r²SCAN", "program": "our DFT code", "known_error": "In our tests on 74 crystals, none a known magnet or with a U, 83 quadrupole couplings lay typically 10% from the measured ones, but small ones can be far off, and in four salts with nearly degenerate d orbitals Fe's Mössbauer splittings were mostly 1.6 to 3 times too large."}, "notes": ["The gradients are for atoms at rest. Vzz is the tensor's principal value of largest size. A coupling is the size of eQVzz/h, for the isotope's tabulated quadrupole moment Q (Stone, IAEA, INDC(NDS)-0833, 2021). A site's number counts its element's sites in the structure's order.", "Spin–orbit coupling is left out, which can move the gradients at and beside Sn. In our tests it moved some heavy elements' by next to nothing, and Bi's in Bi₂Se₃ by over half.", "The gradients are those of the magnetic state, whose order, uneven filling of the orbitals or slight distortion can give a site a gradient or an asymmetry that the structure's symmetry forbids. Where it makes a site's atoms differ, the largest is given. An NQR line leaves out the hyperfine field of that order, which would split it.", "The remaining notes are on the crystal's structure and ground state.", "Without a U, r²SCAN can turn an insulating sulfide or selenide with moments into a metal, as r²SCAN did GaV₄S₈ in our tests, though most such metals had no gap in HSE06 either.", "r²SCAN can give a metal moments that are too large, or that the real one lacks, and can choose the wrong order."], "caution": "Some of these results are doubtful; see the notes after them.", "values": {"sites": {"Cu": {"Vzz_1e21_V_per_m2": 1.68, "asymmetry": 0.69, "Vzz_axis": "along a", "isotope": "63Cu", "quadrupole_coupling_size_MHz": 8.95, "highest_NQR_line_MHz": 4.82}, "Ni1": {"Vzz_1e21_V_per_m2": 6.36, "asymmetry": 0.91, "isotope": "61Ni", "quadrupole_coupling_size_MHz": 24.9, "highest_NQR_line_MHz": 14.1}, "Ni2": {"Vzz_1e21_V_per_m2": -0.43, "asymmetry": 0.97, "isotope": "61Ni", "quadrupole_coupling_size_MHz": 1.68, "highest_NQR_line_MHz": 0.963}, "Sn": {"Vzz_1e21_V_per_m2": -3.85, "asymmetry": 0.03}, "S1": {"Vzz_1e21_V_per_m2": 0.98, "asymmetry": 0.79, "isotope": "33S", "quadrupole_coupling_size_MHz": 1.65, "highest_NQR_line_MHz": 0.905}, "S2": {"Vzz_1e21_V_per_m2": 1.84, "asymmetry": 0.44, "isotope": "33S", "quadrupole_coupling_size_MHz": 3.08, "highest_NQR_line_MHz": 1.59}, "S3": {"Vzz_1e21_V_per_m2": -1.77, "asymmetry": 0.94, "isotope": "33S", "quadrupole_coupling_size_MHz": 2.98, "highest_NQR_line_MHz": 1.69}, "S4": {"Vzz_1e21_V_per_m2": 2.12, "asymmetry": 0.23, "isotope": "33S", "quadrupole_coupling_size_MHz": 3.55, "highest_NQR_line_MHz": 1.79}}}, "structure": {"cell": {"a": 7.032, "b": 7.222, "c": 10.03}, "sites": [["Cu", "2a", 0, 0, 0], ["Ni", "2b", 0, 0.5, 0.2766], ["Ni", "4c", 0.2513, 0, 0.3866], ["Sn", "4d", 0, 0.2512, 0.6388], ["S", "4c", 0.246, 0, 0.1492], ["S", "4c", 0.258, 0, 0.6262], ["S", "4d", 0, 0.2261, 0.3853], ["S", "4d", 0, 0.274, 0.8881]], "relaxed_in": "r²SCAN", "starting_structure": "a calculated one from the Materials Project"}, "ground_state": {"method": "r²SCAN", "program": "our DFT code", "energy_above_hull_meV_per_atom": 42, "magnetic_order": "ferrimagnetic", "kind_of_order_is_decided_in_this_method": false}, "notes_on_the_results": {"notes": ["At Cu, a coarser mesh of k-points changes the gradient by 10%.", "By Löwdin's projections, Cu's d orbitals hold 9.70 electrons, and dxy + dx²−y² − (dxz + dyz)/2 − dz² is 0.00, with z along the axis of Vzz. These counts move charge from anions to cations, so they compare only between sites with like neighbours, and to about 0.03 electron. A positive imbalance makes Vzz more positive, but uneven p orbitals, which aren't counted, often outweigh it.", "The gradient at Ni1 and Ni2 is less sure than the known error says. In our repeats of gradients over 0.3 × 10²¹ V/m² that passed our other checks, our DFT code's and VASP's sizes differed by over a quarter at 17 of 48 sites of Ni and 12 of 44 of Ir, against 4% of all others.", "At Ni1, Ni2, Sn, S1, S2, S3 and S4, a coarser mesh of k-points may change the gradient by up to a quarter, or by 0.04 × 10²¹ V/m² where it is small.", "Where the asymmetry is near 1, Vzz's sign and axis say little.", "The remaining notes are on the crystal's structure and ground state.", "The magnetic order is undecided, since the lowest states are too close to rank with confidence."]}, "run_times": {"this_property": ["Our DFT code, r²SCAN single point with electric field gradients, 2 runs (14 atoms, spin-polarised): 73 s (7×7×7 k-mesh) and 2.0 min (9×9×9 k-mesh) on 16 vCPUs (AMD EPYC).", "Our DFT code, r²SCAN single point (14 atoms, 384 k-points, spin-polarised): 78 s on 16 vCPUs (AMD EPYC).", "Together these used 72 vCPU-minutes."]}}